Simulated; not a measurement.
{"formula": "C17H16O3", "space_group": "Pc", "property": "relaxed structure and formation energy", "method": {"name": "r²SCAN+rVV10", "program": "dft", "known_error": "On molecular and organic crystals with hydrogen in our tests, none with a Hubbard U, it put 14 formation energies 0.1 eV per atom below their measured enthalpies, and made volumes 5% too small, on average. Its competing phases and elements may have used any of our builds. Put on one zero, their energies agreed within 0.13 meV per atom in nine of ten, but about one magnetic run in fifty ended in another state."}, "notes": ["A learned potential took the relaxation's first steps, and DFT finished it. No distortion of lower symmetry was looked for, except any that an order of spins or orbitals brings, so the crystal may be unstable against one.", "The hull is built from a list of measured and predicted phases of these elements, in the same method. Most of those were relaxed by a learned potential and then loosely by DFT, which in a few left the potential's cell as it was.", "The formation energy leaves out zero-point energy, which matters with so much hydrogen.", "The cohesive energy is relative to free atoms, and not to free molecules.", "An organic compound can lie far above the hull and still keep, since its bonds change only over high barriers.", "The groups are judged by their atoms' distances, and leave out bonds to metals.", "A label such as C1 counts that element's sites, in the structure's order.", "The formation energy is relative to graphite, H₂ molecules and O₂ molecules.", "Our list of phases has no other structure of this formula, so none was compared.", "In a crystal of molecules, the gap in r²SCAN+rVV10 was typically 35 to 45% narrower than by G₀W₀ in our tests."], "structure": {"cell": {"a": 10.27, "b": 5.616, "c": 10.997, "beta": 95.64}, "sites": [["C", "2a", 0, 0.0078, 0], ["C", "2a", 0.012, 0.1993, 0.5698], ["C", "2a", 0.0895, 0.0584, 0.9172], ["C", "2a", 0.115, 0.3542, 0.5558], ["C", "2a", 0.1931, 0.0972, 0.405], ["C", "2a", 0.2078, 0.3061, 0.4745], ["C", "2a", 0.3203, 0.4702, 0.4589], ["C", "2a", 0.3696, 0.4303, 0.3345], ["C", "2a", 0.3932, 0.1682, 0.3167], ["C", "2a", 0.453, 0.0937, 0.1999], ["C", "2a", 0.5551, 0.084, 0.7465], ["C", "2a", 0.5667, 0.0732, 0.8737], ["C", "2a", 0.6295, 0.245, 0.6881], ["C", "2a", 0.6513, 0.2177, 0.9454], ["C", "2a", 0.7148, 0.3963, 0.7595], ["C", "2a", 0.7258, 0.3827, 0.8868], ["C", "2a", 0.866, 0.284, 0.2672], ["H", "2a", 0.0807, 0.217, 0.8607], ["H", "2a", 0.1235, 0.5193, 0.6075], ["H", "2a", 0.2911, 0.3447, 0.9694], ["H", "2a", 0.2981, 0.493, 0.2612], ["H", "2a", 0.3779, 0.0207, 0.1331], ["H", "2a", 0.4002, 0.435, 0.5304], ["H", "2a", 0.4609, 0.4754, 0.8268], ["H", "2a", 0.4961, 0.2487, 0.1589], ["H", "2a", 0.6218, 0.2605, 0.5893], ["H", "2a", 0.6602, 0.2087, 0.0441], ["H", "2a", 0.7909, 0.4995, 0.9425], ["H", "2a", 0.8093, 0.1721, 0.324], ["H", "2a", 0.9121, 0.1732, 0.2028], ["H", "2a", 0.9416, 0.3783, 0.3257], ["H", "2a", 0.9189, 0.1287, 0.0073], ["H", "2a", 0.9405, 0.2424, 0.6326], ["O", "2a", 0.2764, 0.0333, 0.3203], ["O", "2a", 0.4844, 0.0901, 0.4179], ["O", "2a", 0.7834, 0.4458, 0.1962]], "relaxed_in": "r²SCAN+rVV10", "before_relaxation": {"source": "a measured one from the Crystallography Open Database", "space_group": "Pc", "cell": {"a": 10.398, "b": 5.775, "c": 11.248, "beta": 96.13}, "sites": [["C", "2a", 0, 0.0033, 0], ["C", "2a", 0.0132, 0.1964, 0.5683], ["C", "2a", 0.0879, 0.0537, 0.9198], ["C", "2a", 0.1154, 0.3465, 0.5559], ["C", "2a", 0.1912, 0.0966, 0.4093], ["C", "2a", 0.2065, 0.299, 0.4769], ["C", "2a", 0.3184, 0.458, 0.4616], ["C", "2a", 0.3676, 0.4159, 0.3411], ["C", "2a", 0.3894, 0.1609, 0.3232], ["C", "2a", 0.4465, 0.0885, 0.2084], ["C", "2a", 0.548, 0.0859, 0.7533], ["C", "2a", 0.5605, 0.0793, 0.8778], ["C", "2a", 0.6213, 0.2405, 0.6955], ["C", "2a", 0.6445, 0.2204, 0.9466], ["C", "2a", 0.7072, 0.3865, 0.7636], ["C", "2a", 0.7187, 0.3775, 0.8883], ["C", "2a", 0.8585, 0.3021, 0.2664], ["H", "2a", 0.0781, 0.1897, 0.8722], ["H", "2a", 0.1233, 0.4844, 0.6022], ["H", "2a", 0.2903, 0.3789, 0.9669], ["H", "2a", 0.3037, 0.4746, 0.2766], ["H", "2a", 0.3797, 0.0177, 0.1502], ["H", "2a", 0.389, 0.4299, 0.5263], ["H", "2a", 0.4497, 0.499, 0.8371], ["H", "2a", 0.4854, 0.2223, 0.1705], ["H", "2a", 0.6135, 0.2473, 0.6106], ["H", "2a", 0.652, 0.2117, 0.0314], ["H", "2a", 0.7772, 0.4783, 0.9337], ["H", "2a", 0.8072, 0.2035, 0.3142], ["H", "2a", 0.9024, 0.2057, 0.2115], ["H", "2a", 0.923, 0.3868, 0.3195], ["H", "2a", 0.9301, 0.1061, 0.0082], ["H", "2a", 0.9527, 0.2306, 0.6234], ["O", "2a", 0.2735, 0.032, 0.3263], ["O", "2a", 0.4802, 0.0822, 0.4222], ["O", "2a", 0.7754, 0.463, 0.1994]]}}, "values": {"formation_energy_eV_per_atom": -0.167, "energy_above_hull_meV_per_atom": 189, "cohesive_energy_eV_per_atom": 5.08, "band_gap_eV": 3.61, "gap_is_direct": true, "least_direct_gap_eV": 3.61, "density_g_per_cm3": 1.41, "volume_Å3_per_atom": 8.77, "magnetic_order": "none", "covalent_groups_of_non_metals_per_formula_unit": {"C17H16O3": 1}, "dimensions_of_bonding": 0, "is_polar": true, "nearest_neighbours_Å": {"C–H": 1.08, "C–O": 1.36, "C–C": 1.38}, "neighbours": {"C1, C2, C3, C4, C13, C14 and C16": "1 H at 1.08 to 1.09 Å and 2 C at 1.38 to 1.40 Å (C–C–C 118 to 122°)", "C5, C12 and C15": "1 O at 1.36 to 1.37 Å and 2 C at 1.38 to 1.40 Å", "C6 and C11": "3 C at 1.38 to 1.50 Å", "C7, C8 and C10": "2 H at 1.09 to 1.10 Å (107 to 108° apart) and 2 C at 1.50 to 1.54 Å (C–C–C 103 to 110°)", "C9": "2 O at 1.42 and 1.45 Å and 2 C at 1.51 and 1.54 Å", "C17": "3 H at 1.09 Å and 1 O at 1.42 Å", "H1, H2, H3, H4, H5, H6, H7, H8, H9, H10, H11, H12, H13, H14, H15 and H16": "1 C at 1.08 to 1.10 Å", "O1, O2 and O3": "2 C at 1.36 to 1.45 Å (108 to 118° apart)"}, "lowest_mixture_of_other_formulas": [{"formula": "C", "share_of_atoms": 0.403}, {"formula": "CH4", "space_group": "I-43m", "share_of_atoms": 0.347, "formation_energy_eV_per_atom": -0.258, "structure_is_from": "the Materials Project"}, {"formula": "H2O", "space_group": "R-3", "share_of_atoms": 0.25, "formation_energy_eV_per_atom": -1.067, "structure_is_from": "the Materials Project"}], "energy_above_that_mixture_meV_per_atom": 189}, "measured": ["Measured at 200 K: a = 10.398 Å, b = 5.775 Å, c = 11.248 Å and β = 96.13° (Acta Crystallographica E, 2005; COD 2205551). The relaxed volume is 6.0% smaller. In the measured cell, the relaxed fractional coordinates put every atom but H within 0.12 Å of its measured place, and every H within 0.25 Å. A measured place of H is often rough, above all where it was found with X-rays, which hardly see H and put it too near the atom that it is bonded to."], "notes_on_the_results": {"notes": ["Its volume ends 6% smaller than in the measured structure from which it began. The calculation leaves out thermal and zero-point expansion.", "The strongest bonds, judged by their lengths, form separate C₁₇H₁₆O₃ groups, and the shortest contact between those is H–H at 2.17 Å. Between atoms other than H it is C–O at 3.22 Å.", "No moments survive from a start with parallel spins.", "The band gap is direct, at a point near k = (0.42, 0.37, 0). Here k is in the reciprocal axes of the conventional cell."]}, "run_times": {"relaxation_and_ground_state": ["The learned potential PET-MAD, first guess at the structure, which DFT may not use (72 atoms): 65 s on 4 vCPUs (AMD EPYC).", "r²SCAN+rVV10 single point (72 atoms, 16 k-points, spin-polarised): 29 s on 16 vCPUs (Intel Xeon).", "r²SCAN+rVV10 relaxation, 2 runs (72 atoms): 49 s (72 k-points, 2 steps) and 54 s (16 k-points, 11 steps) on 16 vCPUs (Intel Xeon).", "r²SCAN+rVV10 single point with band energies, 2 runs (72 atoms, 18 k-points): 32 s (bands at 20 k-points) and 50 s (bands at 45 k-points) on 16 vCPUs (Intel Xeon).", "Together these used 61 vCPU-minutes."]}}